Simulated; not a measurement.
{"formula": "La2Au4InGe3", "space_group": "P-4m2", "property": "plasma frequency and Fermi velocity", "method": {"name": "r²SCAN", "program": "The DFT code and BoltzTraP2 26.3.1", "known_error": "In our tests on 28 metals, its plasma frequencies missed the measured ones by 13% in the median and were mostly too high, most of all in the magnets Fe and FeSn, at 1.7 and 2.6 times the measured."}, "notes": ["BoltzTraP2 interpolated the bands from 594 irreducible k-points. The sums over the Fermi surface are at 300 K, without spin–orbit coupling. The plasma frequency is Drude's, unscreened. All electrons are taken to have one mean free path λ, which isn't calculated. Correlations that make electrons heavier are left out."], "values": {"plasma_frequency_eV": 4.22, "rms_fermi_velocity_1e5_m_per_s": 6.17, "resistivity_times_mean_free_path_1e-16_ohm_m2": 18.8, "lowest_plasma_frequency_eV": 3.33, "highest_plasma_frequency_eV": 4.6, "resistivity_times_mean_free_path_along_best_axis_1e-16_ohm_m2": 15.8, "resistivity_times_mean_free_path_along_worst_axis_1e-16_ohm_m2": 29.8}, "structure": {"cell": {"a": 4.423, "c": 11.109}, "sites": [["La", "2g", 0, 0.5, 0.2323], ["Au", "1a", 0, 0, 0], ["Au", "1b", 0.5, 0.5, 0], ["Au", "2g", 0, 0.5, 0.6455], ["In", "1c", 0.5, 0.5, 0.5], ["Ge", "1d", 0, 0, 0.5], ["Ge", "2g", 0, 0.5, 0.8704]], "relaxed_in": "r²SCAN", "starting_structure": "a calculated one from the Alexandria database"}, "ground_state": {"method": "r²SCAN", "program": "dft", "energy_above_hull_meV_per_atom": 13, "magnetic_order": "none"}, "notes_on_the_results": {"notes": ["The plasma frequency is 4.60 eV in the ab plane and 3.33 along c, with a root mean square of 4.22. On their own k-mesh, these sums have 0.39 states per eV and atom at the Fermi level.", "The resistivity times λ is 15.8 × 10⁻¹⁶ Ω m² in the ab plane and 29.8 along c, with a harmonic mean of 18.8."]}, "run_times": {"this_property": ["r²SCAN single point with band energies (10 atoms, 196 k-points, bands at 50 k-points): 30 s on 4 vCPUs (AMD EPYC).", "r²SCAN single point with band energies, 6 runs (10 atoms, 196 k-points): from 15 s (bands at 105 k-points) to 39 s (bands at 320 k-points) on 16 vCPUs (AMD EPYC), summing to 2.9 min.", "BoltzTraP2, band interpolation and Boltzmann transport, 4 runs (10 atoms, 5 bands): from 7 s (50 irreducible k-points) to 10 s (594 irreducible k-points) on 4 vCPUs (AMD EPYC), summing to 32 s.", "Together these used 50 vCPU-minutes."]}}